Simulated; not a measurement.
{"formula": "YCo2Al8", "space_group": "Pbam", "property": "relaxed structure and formation energy", "method": {"name": "r²SCAN", "program": "dft", "known_error": "On alloys and other crystals with few anions or none in our tests, it missed measured formation enthalpies by 0.05 eV per atom and volumes by 1.5% on average. Its competing phases and elements may have used any of our builds. Put on one zero, their energies agreed within 0.13 meV per atom in nine of ten, but about one magnetic run in fifty ended in another state."}, "notes": ["A learned potential took the relaxation's first steps, and DFT finished it. No distortion of lower symmetry was looked for, except any that an order of spins or orbitals brings, so the crystal may be unstable against one.", "The hull is built from a list of measured and predicted phases of these elements, in the same method. Most of those were relaxed by a learned potential and then loosely by DFT, which in a few left the potential's cell as it was.", "In our tests the cohesive energies of 22 transition metals missed by 0.4 eV per atom on average, and a compound carries its elements' errors in proportion.", "The states at the Fermi level are averaged over about 0.1 eV.", "A label such as Co1 counts that element's sites, in the structure's order.", "The formation energy is relative to hcp Y (ferromagnetic in r²SCAN, unlike the real metal; the moments lower that metal by about 40 meV per Y atom), ferromagnetic fcc Co (lower in r²SCAN than its usual form) and fcc Al.", "Our list of phases has no other structure of this formula, so none was compared.", "r²SCAN puts the magnetic metals Cr, Fe and Co too low in energy beside many of their compounds, so one that has been made can seem unstable, most of all where that element is among its competing phases. In our tests, the formation energies of CoSb, Co₂P, Zr₂Co, HfCo₂, FeGe, FeSi and Cr₃Si lay about 0.1 to 0.2 eV per atom above measured ones, but those of Pt's alloys with Cr or Fe (CrPt₃, FePt, FePt₃ and Fe₃Pt) lay about as far below."], "values": {"formation_energy_eV_per_atom": -0.435, "energy_above_hull_meV_per_atom": 0, "cohesive_energy_eV_per_atom": 4.28, "band_gap_eV": 0.0, "states_at_fermi_level_per_eV_per_atom": 0.35, "unenhanced_sommerfeld_coefficient_mJ_per_K2_per_mol_of_atoms": 0.83, "density_g_per_cm3": 4.06, "volume_Å3_per_atom": 15.73, "magnetic_order": "none", "dimensions_of_bonding": 3, "is_polar": false, "nearest_neighbours_Å": {"Co–Al": 2.31, "Y–Al": 3.09}, "neighbours": {"Y": "13 Al at 3.09 to 3.32 Å", "Co1 and Co2": "9 Al at 2.31 to 2.56 Å", "Al1 and Al3": "2 Co at 2.31 to 2.33 Å (177 to 180° apart), 8 Al at 2.74 to 2.86 Å and 2 Y at 3.15 to 3.32 Å", "Al2": "4 Co at 2.42 Å and 8 Al (2 at 2.62, 2 at 2.63 and 4 at 2.85 Å)", "Al4": "3 Co (1 at 2.44, 1 at 2.50 and 1 at 2.51 Å) and 10 Al at 2.85 to 3.09 Å", "Al5, Al6, Al7, Al8 and Al9": "2 Co at 2.48 to 2.56 Å, 8 Al at 2.62 to 3.09 Å and 2 Y at 3.09 to 3.15 Å"}, "shortest_distances_of_other_pairs_Å": {"Co–Co": 2.82, "Y–Co": 3.93, "Y–Y": 3.94}, "lowest_mixture_of_other_formulas": [{"formula": "Co2Al5", "space_group": "P6_3/mmc", "share_of_atoms": 0.636, "formation_energy_eV_per_atom": -0.408, "structure_is_from": "the Materials Project"}, {"formula": "YAl3", "space_group": "P6_3/mmc", "share_of_atoms": 0.364, "formation_energy_eV_per_atom": -0.468, "structure_is_from": "the Materials Project"}], "energy_above_that_mixture_meV_per_atom": -5}, "structure": {"cell": {"a": 12.339, "b": 14.251, "c": 3.935}, "sites": [["Y", "4g", 0.159, 0.1813, 0], ["Co", "4g", 0.0344, 0.5944, 0], ["Co", "4g", 0.1522, 0.9039, 0], ["Al", "2a", 0, 0, 0], ["Al", "2d", 0, 0.5, 0.5], ["Al", "4g", 0.0972, 0.7472, 0], ["Al", "4g", 0.1594, 0.4558, 0], ["Al", "4h", 0.0257, 0.868, 0.5], ["Al", "4h", 0.0467, 0.3201, 0.5], ["Al", "4h", 0.1601, 0.6212, 0.5], ["Al", "4h", 0.1684, 0.0086, 0.5], ["Al", "4h", 0.2362, 0.8269, 0.5]], "relaxed_in": "r²SCAN", "before_relaxation": {"source": "a calculated one from the Alexandria database", "space_group": "Pbam", "cell": {"a": 12.407, "b": 14.37, "c": 3.958}, "sites": [["Y", "4g", 0.159, 0.1803, 0], ["Co", "4g", 0.0349, 0.5947, 0], ["Co", "4g", 0.1526, 0.9039, 0], ["Al", "2a", 0, 0, 0], ["Al", "2d", 0, 0.5, 0.5], ["Al", "4g", 0.0974, 0.7473, 0], ["Al", "4g", 0.1593, 0.4556, 0], ["Al", "4h", 0.0249, 0.8678, 0.5], ["Al", "4h", 0.0471, 0.3195, 0.5], ["Al", "4h", 0.1607, 0.6216, 0.5], ["Al", "4h", 0.1685, 0.0087, 0.5], ["Al", "4h", 0.2367, 0.8261, 0.5]]}}, "notes_on_the_results": {"notes": ["No lower state came from starting with parallel or opposed spins."]}, "run_times": {"relaxation_and_ground_state": ["The learned potential PET-OMat, first guess at the structure, which DFT may not use (44 atoms): 8 s on 4 vCPUs (Intel Xeon).", "r²SCAN single point, 17 runs: from 11 s (44 atoms, 60 k-points, light settings) to 58 s (88 atoms, 24 k-points, spin-polarised, light settings) on 16 vCPUs, summing to 9.7 min.", "r²SCAN relaxation (44 atoms, 56 k-points, 5 steps): 24 s on 16 vCPUs (AMD EPYC).", "r²SCAN single point with band energies (44 atoms, 84 k-points, bands at 97 k-points): 66 s on 16 vCPUs (AMD EPYC).", "Together these used 3.0 vCPU-hours."]}}